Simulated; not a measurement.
{"series": "Ti adatoms on monolayer WSe₂, under strain", "what_changes": "the biaxial strain", "about": "These values are gathered from the members' own records, and the series may have further members that aren't given here. A pair of members is compared in the methods that have both. The methods disagree on it if two put it in opposite orders, each by more than any stated margin, and it's otherwise too close to tell if one is within that margin. Signs are counted likewise. A percentage is null where the mean size is within the margin. Agreement between methods doesn't show that they're right.", "quantities": [{"quantity": "barrier for hopping, in the easiest direction, in eV", "methods_and_checks": ["Plane-wave PAW in the DFT code. Sites and paths were searched on a learned potential that was corrected to each member's first method, and were converged in every semilocal one, while any hybrid's values are single points. A barrier for hopping is the highest saddle on the lowest route that was found from the adatom's lowest site to a copy of it, less that site's energy. On flat faces, mostly of metals, r²SCAN+rVV10's barriers have a median error of 26% against 87 measurements, which misses our mark of 20%. Only 9 of them weren't on metals."], "members": [{"member": "no strain", "note": "Its own record lists a doubt.", "r²SCAN+rVV10": 0.294, "HSE06": 0.208}, {"member": "1.5% of biaxial tension", "note": "Its own record lists a doubt.", "r²SCAN+rVV10": 0.349, "HSE06": 0.276}, {"member": "3% of biaxial tension", "note": "Its own record lists a doubt.", "r²SCAN+rVV10": 0.41, "HSE06": 0.419}]}, {"quantity": "adsorption energy, in eV", "methods_and_checks": ["Plane-wave PAW in the DFT code. Sites and paths were searched on a learned potential that was corrected to each member's first method, and were converged in every semilocal one, while any hybrid's values are single points. An adsorption energy is from the clean slab and the free atom, and is negative where the atom binds. Against 26 measured adsorption energies of metal atoms, nearly all on metals, r²SCAN+rVV10's median error is 26% (0.53 eV; always guessing the measured median gives 15%), and it binds too strongly in 21. That misses our mark of 10%."], "members": [{"member": "no strain", "note": "Its own record lists a doubt.", "r²SCAN+rVV10": -1.541, "HSE06+D3(BJ)": -1.546}, {"member": "1.5% of biaxial tension", "note": "Its own record lists a doubt.", "r²SCAN+rVV10": -1.601, "HSE06+D3(BJ)": -1.615}, {"member": "3% of biaxial tension", "note": "Its own record lists a doubt.", "r²SCAN+rVV10": -1.694, "HSE06+D3(BJ)": -1.748}]}]}